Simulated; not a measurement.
{"material": "amorphous Si₄₆B₃₁Ti₁₄Al₉ oxide", "family": "silicate glasses and oxynitrides", "design": {"base": "Si", "second": "Al", "second_percent": 9, "third": "B", "third_percent": 31, "fourth": "Ti", "fourth_percent": 14, "nitrogen": 0}, "nominal_atomic_percent": {"Al": 3.21, "B": 11.07, "O": 64.29, "Si": 16.43, "Ti": 5.0}, "method": "The learned potential PET-MAD-S 1.6 cooled 6 melts of about 98 atoms (starting temperature 3900 to 4500 K) at 110 to 120 K/ps, with its pressure corrected to DFT's, to 45% of their starting temperature, and then to 300 K in a few ps. r²SCAN+rVV10 then relaxed each glass's atoms and volume at 0 K. Springs kept the hot anions from pairing. So fast a quench leaves more disorder than a real glass has, and the composition may really crystallise or unmix. VASP then calculated the cells in r²SCAN+rVV10 at one k-point, without spin. A cell counts as relaxed if no force is over 0.15 eV/Å. A learned potential proposes how the ions follow a strain or a field, and directions in which it slides are pinned. That can leave one cell's modulus a fifth too high. The moduli are Voigt's averages, an upper bound. Neighbours are counted within 1.32 times the cation's usual distance to its three nearest anions, and their means are over the cations. The mean bond length averages each kind of bond's median. The formation energy is from the elements' crystals and molecules, whose runs had their own cutoff and k-meshes, with no correction. The electrons' responses are plain r²SCAN's. The spectrum is of independent electrons on a finer mesh, with the empty bands raised by HSE06's shift. Tauc's line is fitted where α is 30,000 to 200,000 per cm, and no gap is given where it ends well below the cells' lowest transitions. The index is at 633 nm, from ε∞ in a finite field, with that spectrum's dispersion.", "check_against_measurements": {"summary": "Against measurements on dense films and bulk glasses of oxides and oxynitrides, this method's mean error, and its root-mean-square error in a change, were: density 1% low and 5% (45 cases); Young's modulus 18% low and 21% (29 cases); index 1% high and 3% (34 cases); dielectric constant κ 3% low and 37% (76 cases); Tauc gap 13% low and 23% (31 cases, and 1 with no value). Over amorphous materials of all sorts, they were 1% high and 2% for 50 bond lengths, and 1% high and 13% for 53 coordination numbers. No formation energy or thermal conductivity was compared.", "properties": {"density": {"bar": "met", "least_change_taken_as_resolved": "12%"}, "Young's modulus": {"bar": "missed, with an error in a change of 21% (23% among films), against a bar of 11% and 64% for predicting no change", "least_change_taken_as_resolved": "26%"}, "refractive index": {"bar": "missed, with an error in a change of 4.1% among films, against a bar of 3.5% and 19% for predicting no change", "least_change_taken_as_resolved": "7%"}, "dielectric constant κ": {"bar": "missed, with an error in a change of 37% (45% among films), against a bar of 15% and 90% for predicting no change", "least_change_taken_as_resolved": "57%"}, "Tauc gap": {"bar": "missed, with an error in a change of 23%, against a bar of 9% and 39% for predicting no change", "least_change_taken_as_resolved": "26%"}, "mean bond length": {"bar": "missed, with an error in a change of 2.7% among films, against a bar of 2% and 22% for predicting no change", "least_change_taken_as_resolved": "4%"}, "mean coordination number": {"bar": "missed, with an error in a change of 13% (15% among films), against a bar of 10% and 69% for predicting no change", "least_change_taken_as_resolved": "17%"}}}, "density_g_per_cm3": {"mean": 2.347, "standard_error": 0.041, "cells": 6}, "youngs_modulus_gpa": {"mean": 56.253, "standard_error": 2.961, "cells": 5}, "refractive_index": {"mean": 1.582, "standard_error": 0.012, "cells": 4}, "static_dielectric_constant": {"mean": 4.964, "standard_error": 0.215, "cells": 4}, "tauc_gap_ev": {"mean": 4.659, "standard_error": 0.071, "cells": 4}, "mean_coordination": {"mean": 3.806, "standard_error": 0.022, "cells": 6}, "mean_bond_length_angstrom": {"mean": 1.607, "standard_error": 0.004, "cells": 6}, "formation_energy_ev_per_atom": {"mean": -2.888, "standard_error": 0.004, "cells": 6}, "reuss_lower_bound_on_youngs_modulus_gpa": 49.935, "neighbours": {"Al": {"O": {"number": 4.105, "median_distance_angstrom": 1.743}}, "B": {"O": {"number": 3.015, "median_distance_angstrom": 1.367}}, "O": {"Al": {"number": 0.205, "median_distance_angstrom": 1.743}, "B": {"number": 0.516, "median_distance_angstrom": 1.367}, "Si": {"number": 1.021, "median_distance_angstrom": 1.62}, "Ti": {"number": 0.371, "median_distance_angstrom": 1.833}}, "Si": {"O": {"number": 4.0, "median_distance_angstrom": 1.62}}, "Ti": {"O": {"number": 4.7, "median_distance_angstrom": 1.833}}}, "spectrum": {"note": "Near and below the gap it includes the defect states that so fast a quench leaves.", "photon_energy_ev": [3.7, 4.2, 4.7, 5.2, 5.7, 6.2, 6.7, 7.2, 7.7], "epsilon_2": [0.0, 0.006, 0.041, 0.143, 0.453, 0.858, 0.978, 0.942, 1.053]}, "notes_on_the_results": {"remarks": ["Cell 5 gave no elastic constants. They came out unstable, which this method's noise can cause.", "HSE06's highest filled and lowest empty levels at Γ, which may be a defect's, lie 4.05, 4.59, 4.02, 5.07 eV apart in the cells. It puts the six levels on each side of the gap 1.33 eV further apart, on average, than r²SCAN does.", "Tauc's line is fitted to the cells' mean r²SCAN spectrum of independent electrons, raised by that much, where α is 30,000 to 200,000 cm⁻¹. α first reaches 10,000 cm⁻¹ at 4.80 eV and 100,000 cm⁻¹ at 5.85 eV.", "The cells' own indices are 1.597, 1.565, 1.558, 1.606, and those cells' mean density is 2.349 g/cm³."]}, "run_times": ["melt and quench on the learned potential PET-MAD-S 1.6 (with VASP's single points, to correct its pressure), 6 runs (98 to 101 atoms): 6,265 to 8,090 s each on 4 vCPUs (AMD EPYC).", "r²SCAN+rVV10 relaxation in VASP, 6 runs (98 to 101 atoms): 427 to 2,849 s each on 16 vCPUs (AMD EPYC).", "r²SCAN response to a field in VASP, 4 runs (98 to 101 atoms): 1,541 to 2,054 s each on 16 vCPUs (AMD EPYC).", "r²SCAN response to a field in VASP (again, by damped steps, as the Born charges had missed their sum rule), 3 runs (98 to 101 atoms): 1,457 to 3,091 s each on 16 vCPUs (AMD EPYC).", "r²SCAN+rVV10 force constants in VASP, 4 runs (98 to 101 atoms): 548 to 911 s each on 16 vCPUs (AMD EPYC).", "r²SCAN+rVV10 elastic constants in VASP, 5 runs (98 to 101 atoms): 1,032 to 1,222 s each on 16 vCPUs (AMD EPYC).", "HSE06 levels in VASP, 4 runs (98 to 101 atoms): 158 to 163 s each on 16 vCPUs (AMD EPYC).", "r²SCAN optical spectrum in VASP, 4 runs (98 to 101 atoms): 334 to 849 s each on 16 vCPUs (AMD EPYC, Intel Xeon).", "r²SCAN+rVV10 elastic constants in VASP, with no result: 1,262 s on 16 vCPUs (AMD EPYC)."]}